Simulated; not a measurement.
{"formula": "La4Rh3Bi8", "space_group": "P-4m2", "property": "electric field gradients and quadrupole couplings", "method": {"name": "r²SCAN+rVV10", "program": "dft", "known_error": "In our tests on 74 crystals, none a known magnet or with a U, 83 quadrupole couplings lay typically 10% from the measured ones, but small ones can be far off, and in four salts with nearly degenerate d orbitals Fe's Mössbauer splittings were mostly 1.6 to 3 times too large."}, "notes": ["The gradients are for atoms at rest. Vzz is the tensor's principal value of largest size. A coupling is the size of eQVzz/h, for the isotope's tabulated quadrupole moment Q (Stone, IAEA, INDC(NDS)-0833, 2021, and for Bi arXiv:2503.19488). A site's number counts its element's sites in the structure's order. The gradients are calculated with harder PAW data than usual, which can change the gradients at elements other than Bi by about a tenth.", "Spin–orbit coupling is left out, which can move the gradients at and beside Bi. In our tests it moved some heavy elements' by next to nothing, and Bi's in Bi₂Se₃ by over half.", "The gradients are those of the magnetic state, whose order, uneven filling of the orbitals or slight distortion can give a site a gradient or an asymmetry that the structure's symmetry forbids. Where it makes a site's atoms differ, the largest is given. An NQR line leaves out the hyperfine field of that order, which would split it.", "The remaining notes are on the crystal's structure and ground state.", "The magnetic orders were compared without spin–orbit coupling, which is strong on Rh, and can change which is lowest."], "caution": "The crystal's structure or ground state is in some doubt; see the notes after the results.", "structure": {"cell": {"a": 4.613, "c": 19.88}, "sites": [["La", "2g", 0, 0.5, 0.1186], ["La", "2g", 0, 0.5, 0.6142], ["Rh", "1a", 0, 0, 0], ["Rh", "1b", 0.5, 0.5, 0], ["Rh", "1c", 0.5, 0.5, 0.5], ["Bi", "2e", 0, 0, 0.2517], ["Bi", "2f", 0.5, 0.5, 0.2524], ["Bi", "2g", 0, 0.5, 0.4329], ["Bi", "2g", 0, 0.5, 0.9246]], "relaxed_in": "r²SCAN+rVV10", "starting_structure": "a calculated one from the Alexandria database"}, "values": {"sites": {"La1": {"Vzz_1e21_V_per_m2": -4.39, "asymmetry": 0.11, "isotope": "139La", "quadrupole_coupling_size_MHz": 21.9, "highest_NQR_line_MHz": 4.68}, "La2": {"Vzz_1e21_V_per_m2": 3.03, "asymmetry": 0.41, "isotope": "139La", "quadrupole_coupling_size_MHz": 15.1, "highest_NQR_line_MHz": 3.17}, "Rh1": {"Vzz_1e21_V_per_m2": -2.32, "asymmetry": 0.0}, "Rh2": {"Vzz_1e21_V_per_m2": -2.44, "asymmetry": 0.0}, "Rh3": {"Vzz_1e21_V_per_m2": 4.13, "asymmetry": 0.0}, "Bi1": {"Vzz_1e21_V_per_m2": -79.0, "asymmetry": 0.05, "Vzz_axis": "along c", "isotope": "209Bi", "quadrupole_coupling_size_MHz": 806, "highest_NQR_line_MHz": 134}, "Bi2": {"Vzz_1e21_V_per_m2": -81.9, "asymmetry": 0.04, "Vzz_axis": "along c", "isotope": "209Bi", "quadrupole_coupling_size_MHz": 836, "highest_NQR_line_MHz": 139}, "Bi3": {"Vzz_1e21_V_per_m2": 24.3, "asymmetry": 0.24, "Vzz_axis": "along c", "isotope": "209Bi", "quadrupole_coupling_size_MHz": 248, "highest_NQR_line_MHz": 41.1}, "Bi4": {"Vzz_1e21_V_per_m2": 15.9, "asymmetry": 0.05, "Vzz_axis": "along c", "isotope": "209Bi", "quadrupole_coupling_size_MHz": 163, "highest_NQR_line_MHz": 27.1}}}, "ground_state": {"method": "r²SCAN+rVV10", "program": "dft", "energy_above_hull_meV_per_atom": 50, "magnetic_order": "ferromagnetic", "kind_of_order_is_decided_in_this_method": false}, "notes_on_the_results": {"notes": ["By Löwdin's projections, Bi1's p orbital along the axis of Vzz holds 1.35 electrons, and the two across it 0.99 each on average; Bi2's p orbital along the axis of Vzz holds 1.35 electrons, and the two across it 0.98 each on average; Bi3's p orbital along the axis of Vzz holds 1.11 electrons, and the two across it 1.18 each on average. These counts move charge from anions to cations, so they compare only between sites with like neighbours, and to about 0.03 electron. In our tests such counts followed large changes of a gradient, but not always those of about 10%.", "At La1, La2, Rh1, Rh2 and Rh3, a coarser mesh of k-points may change the gradient by up to a quarter, or by 0.04 × 10²¹ V/m² where it is small.", "The remaining notes are on the crystal's structure and ground state.", "The magnetic order is undecided, since the lowest states are too close to rank with confidence. DFT often gives a metal weak moments that the real one lacks, so this one's may not be real."]}, "run_times": {"this_property": ["r²SCAN+rVV10 single point with electric field gradients, 2 runs (15 atoms, spin-polarised, 800 eV cutoff): 7.0 min (256 k-points) and 7.1 min (484 k-points) on 16 vCPUs.", "r²SCAN+rVV10 single point (15 atoms, 256 k-points, spin-polarised): 3.7 min on 16 vCPUs (Intel Xeon).", "Together these used 4.7 vCPU-hours."]}}